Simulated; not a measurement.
{"formula": "Cu3NiF6", "space_group": "C2/m", "property": "altermagnetism and spin splitting", "method": {"name": "r²SCAN+U (U = 3 eV on Cu and 2.4 eV on Ni)", "program": "dft", "known_error": "Its classing of a given order agreed with a second analysis for all 137 antiferromagnets in our tests, so it is as sure as the calculated order and structure."}, "notes": ["These values belong to the calculated collinear order, which may well not be the real one, and another order would have others.", "The remaining notes are on the crystal's structure and ground state.", "In our tests on five chlorides and bromides, the gap in r²SCAN with a U was up to 1.5 eV too narrow. We have tested no fluoride, whose gap may be several eV too narrow.", "r²SCAN+U can choose the wrong magnetic order, or give one to a crystal that really has none.", "Where Cu is beyond divalent, the gap and the moments can be false: r²SCAN with a U gave both to LaCuO₃, whose films are paramagnetic metals (Wang et al., arXiv:2504.07369, 2025)."], "caution": "The crystal's structure or ground state is in some doubt; see the notes after the results.", "structure": {"cell": {"a": 5.077, "b": 11.275, "c": 4.779, "beta": 100.74}, "sites": [["Cu", "2a", 0, 0, 0], ["Cu", "4f", 0.25, 0.25, 0.5], ["Ni", "2d", 0, 0.5, 0.5], ["F", "4i", 0.2325, 0, 0.7469], ["F", "8j", 0.2309, 0.3782, 0.7426]], "relaxed_in": "r²SCAN+U (U = 3 eV on Cu and 2.4 eV on Ni)", "starting_structure": "a calculated one from the Alexandria database"}, "values": {"is_altermagnet": false, "largest_spin_moment_within_a_sphere_μB": 1.73}, "ground_state": {"method": "r²SCAN+U", "program": "dft", "energy_above_hull_meV_per_atom": 154, "magnetic_order": "antiferromagnetic"}, "notes_on_the_results": {"notes": ["In the calculated order, spins are parallel out to 3.15 Å, and opposed in all of the Cu1–Ni pairs at 3.80 Å and in all of the Cu1–Cu1 pairs at 4.78 Å. An element's sites are numbered as they come in the structure. The real crystal's pattern can be another.", "It isn't an altermagnet, since a translation takes one spin's atoms to the other's, which makes the two spins' bands the same at every k-point. None of the orders that were searched is one.", "The remaining notes are on the crystal's structure and ground state.", "The crystal's relaxation moved far from the starting structure.", "The crystal's relaxation began in space group P-1 with 10 atoms in the primitive cell, and ended within 0.03 Å of the higher symmetry of space group C2/m.", "The lowest calculated mixture of competing phases rests on the fitted energy of Cu, with which that metal's compounds are usually off by 0.1 eV for each of its atoms, and seldom by over 0.3. Alloys and other metal-rich compounds of Cu are left out in r²SCAN+U, and one of them might lower the mixture."]}}